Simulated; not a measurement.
{"formula": "VO(PO4)", "space_group": "Cc", "property": "effective masses", "method": {"name": "r²SCAN without spin–orbit coupling or phonons, as the bare bands' conductivity masses, averaged over each edge's carriers at 300 K", "program": "The DFT code and BoltzTraP2 26.3.1", "known_error": "In our tests against HSE06 with spin–orbit coupling, r²SCAN's mean masses were 8% off for the electrons of 12 semiconductors and 13% off for the holes of nine, which were mostly too light."}, "notes": ["A carrier's mass is the harmonic mean over directions.", "The distance to the next band is the least at one k-point, among the states within 0.1 eV of the edge.", "Coordinates of k are in the reciprocal axes of the conventional cell.", "The remaining notes are on the crystal's structure and ground state.", "A crystal with this formula and space group has been made, but this one began from another, predicted structure, and needn't have the same arrangement of atoms.", "In our tests on thirteen oxides of pentavalent V, the gap in r²SCAN was from 13% narrower than the measured one to 30% wider, and more often wider."], "caution": "The crystal's structure or ground state is in some doubt; see the notes after the results.", "structure": {"cell": {"a": 7.241, "b": 6.946, "c": 7.253, "beta": 116.18}, "sites": [["V", "4a", 0, 0.2307, 0], ["P", "4a", 0.2083, 0.3754, 0.7094], ["O", "4a", 0.0482, 0.4935, 0.0433], ["O", "4a", 0.0989, 0.2445, 0.7982], ["O", "4a", 0.1932, 0.1547, 0.1931], ["O", "4a", 0.3059, 0.2462, 0.6057], ["O", "4a", 0.3739, 0.5044, 0.3789]], "relaxed_in": "r²SCAN", "starting_structure": "a calculated one from the Materials Project"}, "values": {"electron_mass_mₑ": 2.7, "electron_masses_by_direction_mₑ": {"along b": 1.8, "at 8° from a": 2.4, "at 8° from the normal to the ab plane": 7.5}, "electron_density_of_states_mass_mₑ": 2.9, "effective_density_of_conduction_states_at_300_K_per_cm3": 1.3e+20, "conduction_bottom_at": "Γ", "distance_to_the_next_conduction_band_eV": 0.08, "hole_mass_mₑ": 3.0, "hole_masses_by_direction_mₑ": {"at 8° from a": 2.2, "along b": 2.7, "at 8° from the normal to the ab plane": 5.5}, "hole_density_of_states_mass_mₑ": 5.8, "effective_density_of_valence_states_at_300_K_per_cm3": 3.5e+20, "valence_top_at": "zone-boundary point k = (0.5, 0.5, −0.5)", "distance_to_the_next_valence_band_eV": 0.17}, "ground_state": {"method": "r²SCAN", "program": "dft", "energy_above_hull_meV_per_atom": 0, "magnetic_order": "none"}, "notes_on_the_results": {"notes": ["The remaining notes are on the crystal's structure and ground state.", "The crystal's relaxation moved far from the starting structure."]}, "run_times": {"this_property": ["r²SCAN single point with band energies, 4 runs (14 atoms, 75 k-points): from 16 s to 33 s (both of those: bands at 320 k-points) on 16 vCPUs (Intel Xeon), summing to 85 s.", "r²SCAN single point with band energies (14 atoms, 75 k-points, bands at 56 k-points): 20 s on 4 vCPUs (Intel Xeon).", "BoltzTraP2, band interpolation and Boltzmann transport (14 atoms, 6 bands, 424 irreducible k-points): 9 s on 4 vCPUs (AMD EPYC).", "Together these used 25 vCPU-minutes."]}}